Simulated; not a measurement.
{"material": "Ti(0001) on OsO₂(101) (rutile structure)", "family": "metal films on ceramics with which they would react", "design": {"metal": "Ti(0001)", "substrate": "OsO2(101)"}, "interface": "Ti(0001) on OsO₂(101) (rutile structure)", "metal_structure": "hcp", "model": "A clean film on a clean face, at 0 K. It is strained to a common cell with at least six of its atoms to a layer, and never to a smaller one or a multiple of that, even where the two lattices match, so it usually meets the face at many different sites. The work of adhesion is the work to part them, or twice the metal's surface energy if that is less. The contact angle follows from it by the Young–Dupré equation.", "method": "r²SCAN+rVV10 with PAW at 450 eV, in the DFT code. The learned potential PET-MAD searched for the face's reconstruction and the film's placing, and DFT relaxed the lowest that it found, with the ceramic's lower half held and the film's outer layers rigid. There is no dipole correction. Each material's crystal and surface energy, and an insulator's band edges, were calculated once beforehand, and aren't among this design's timed runs.", "check_against_measurements": {"summary": "This method failed its check. On 45 pairs that would react, changes in the work of adhesion were 1.3 J/m² from those of liquid drops, mostly read at second hand, where 0.45 was allowed and predicting none gives 0.94. Under half of the large changes had the right sign. The drops' works were divided by 0.78, for temperature. A real drop lies on the products of its reaction, while this film lies on the unreacted crystal. The angle was not scored, and the height and any barrier are unchecked.", "properties": {}}, "known_limit": "There is no Hubbard U, and no spin unless the metal is a magnet, so the oxide's metal ions at the cut face may be poorly described.", "work_of_adhesion_J_per_m2": 4.81, "work_to_part_J_per_m2": 6.12, "work_to_part_before_sides_relax_J_per_m2": 8.66, "work_to_part_by_PET_MAD_J_per_m2": 5.68, "given_back_as_sides_relax_J_per_m2": {"film": 0.69, "ceramic": 1.85}, "contact_angle_degrees": 0, "metal_surface_energy_J_per_m2": 2.4, "ceramic_surface_energy_mean_of_both_faces_J_per_m2": 1.96, "first_layer_above_highest_ceramic_atom_angstrom": 0.89, "first_layer_to_nearest_ceramic_atom": {"Ti–O": {"least_angstrom": 1.9, "mean_angstrom": 2.01, "film_atoms": 13, "film_atoms_near_the_least": 13, "near_means_within_angstrom": 0.35}, "Ti–Os": {"least_angstrom": 2.32, "mean_angstrom": 2.5, "film_atoms": 13, "film_atoms_near_the_least": 13, "near_means_within_angstrom": 0.35}}, "in_the_top_angstrom_of_a_cell_of_the_bare_face": "2 O and 2 Os", "area_angstrom2": 97.6, "film_principal_strains": [0.0378, -0.0259], "angle_as_laid_between_film_shortest_in_plane_bond_and_face_shortest_repeat_degrees": 17.1, "k_mesh": [3, 3, 1], "crystals": ["OsO₂ is indexed in P42/mnm, with a = 4.453 Å, c = 3.190 Å, as DFT relaxed it. It started from the Crystallography Open Database's entry 9007542, which PET-MAD relaxed first."], "structure_relaxed_by_PET_MAD": {"cell_angstrom": [[-5.478, 8.906, 0.0], [-5.478, -8.906, 0.0], [0.0, 0.0, 28.681]], "elements": ["O", "O", "O", "O", "O", "O", "O", "O", "Os", "Os", "Os", "Os", "Os", "Os", "Os", "Os", "O", "O", "O", "O", "O", "O", "O", "O", "O", "O", "O", "O", "O", "O", "O", "O", "Os", "Os", "Os", "Os", "Os", "Os", "Os", "Os", "O", "O", "O", "O", "O", "O", "O", "O", "O", "O", "O", "O", "O", "O", "O", "O", "Os", "Os", "Os", "Os", "Os", "Os", "Os", "Os", "O", "O", "O", "O", "O", "O", "O", "O", "O", "O", "O", "O", "O", "O", "O", "O", "Os", "Os", "Os", "Os", "Os", "Os", "Os", "Os", "O", "O", "O", "O", "O", "O", "O", "O", "Ti", "Ti", "Ti", "Ti", "Ti", "Ti", "Ti", "Ti", "Ti", "Ti", "Ti", "Ti", "Ti", "Ti", "Ti", "Ti", "Ti", "Ti", "Ti", "Ti", "Ti", "Ti", "Ti", "Ti", "Ti", "Ti", "Ti", "Ti", "Ti", "Ti", "Ti", "Ti", "Ti", "Ti", "Ti", "Ti", "Ti", "Ti", "Ti", "Ti", "Ti", "Ti", "Ti", "Ti", "Ti", "Ti", "Ti", "Ti", "Ti", "Ti", "Ti", "Ti"], "positions_angstrom": [[-4.858, 7.581, 5.5], [-4.858, 3.128, 5.5], [-4.858, -5.778, 5.5], [-4.858, -1.325, 5.5], [-7.597, -0.902, 5.5], [-7.597, -5.355, 5.5], [-7.597, 3.552, 5.5], [-2.119, -0.902, 5.5], [-3.634, 4.35, 6.219], [-3.634, -0.103, 6.219], [-9.112, -0.103, 6.219], [-3.634, -4.556, 6.219], [-6.373, -2.124, 6.219], [-6.373, -6.577, 6.219], [-6.373, 2.33, 6.219], [-6.373, 6.783, 6.219], [-8.036, -3.11, 7.008], [-2.558, 1.344, 7.008], [-8.036, 1.344, 7.008], [-2.558, -3.11, 7.008], [-5.298, 5.336, 7.008], [-5.298, 0.883, 7.008], [-5.298, -8.023, 7.008], [-5.298, -3.57, 7.008], [-6.698, -1.38, 8.004], [-6.698, -5.833, 8.004], [-6.698, 3.073, 8.004], [-1.22, -1.38, 8.004], [-9.437, -0.847, 8.004], [-3.959, 3.607, 8.004], [-3.959, -5.3, 8.004], [-3.959, -0.847, 8.004], [-5.571, -4.443, 8.779], [-0.093, 0.011, 8.779], [-5.571, 0.011, 8.779], [-5.571, 4.464, 8.779], [-8.31, -2.237, 8.779], [-2.832, 2.216, 8.779], [-8.31, 2.216, 8.779], [-2.832, -2.237, 8.779], [-4.458, 5.826, 9.588], [-4.458, 1.373, 9.588], [-9.936, 1.373, 9.588], [-4.458, -3.08, 9.588], [-7.197, -3.599, 9.588], [-1.719, 0.854, 9.588], [-7.197, 0.854, 9.588], [-7.197, 5.307, 9.588], [-8.526, -1.361, 10.563], [-3.032, 3.113, 10.578], [-8.522, 3.074, 10.557], [-3.01, -1.334, 10.588], [-5.766, -0.873, 10.576], [-5.769, -5.312, 10.581], [-5.792, 3.558, 10.548], [-5.772, 8.056, 10.582], [-7.357, -4.416, 11.403], [-1.871, 0.061, 11.406], [-7.385, 0.002, 11.372], [-7.396, 4.428, 11.359], [-4.647, 6.649, 11.354], [-4.64, 2.214, 11.373], [-4.635, -6.691, 11.388], [-4.601, -2.212, 11.414], [-6.191, -3.09, 12.152], [-6.218, -7.512, 12.18], [-6.191, 1.289, 12.095], [-6.219, 5.745, 12.05], [-3.466, 5.35, 12.101], [-3.442, 0.948, 12.137], [-8.976, 0.869, 12.118], [-3.459, -3.565, 12.085], [-4.83, 7.373, 13.166], [-4.902, 3.081, 13.158], [-4.746, -5.824, 13.169], [-4.724, -1.266, 13.257], [-7.589, -0.866, 13.149], [-2.077, 3.696, 13.238], [-7.593, 3.515, 13.14], [-1.959, -0.727, 13.288], [-3.799, 4.407, 14.062], [-3.546, 0.131, 14.216], [-9.208, -0.235, 14.051], [-3.622, -4.576, 14.151], [-6.372, -2.036, 14.136], [-6.301, -6.437, 14.171], [-6.456, 2.223, 14.08], [-6.458, 6.603, 14.048], [-7.957, -3.183, 15.026], [-2.336, 1.568, 15.203], [-8.098, 1.194, 14.945], [-2.782, -2.868, 14.693], [-5.613, 4.978, 14.963], [-4.961, 1.323, 15.144], [-5.313, -8.119, 14.974], [-5.181, -3.464, 14.874], [-13.726, -6.088, 16.006], [-12.766, -3.501, 16.249], [-16.042, -4.632, 16.342], [-9.338, 0.084, 16.424], [-12.287, -0.493, 15.449], [-15.162, -1.795, 15.585], [-12.536, 6.568, 16.548], [-11.549, 1.781, 16.583], [-14.582, 0.976, 16.62], [-17.444, 0.24, 15.678], [-13.397, 3.709, 15.914], [-10.859, -5.629, 16.051], [-9.82, -2.612, 15.717], [-12.442, -5.242, 18.473], [-11.357, -2.505, 18.442], [-14.704, -3.313, 18.454], [-13.033, -8.08, 18.453], [-10.877, 0.166, 18.67], [-13.527, -0.847, 18.322], [-16.321, -1.032, 18.38], [-9.77, 2.744, 18.523], [-12.979, 2.227, 18.731], [-15.912, 1.672, 18.722], [-12.008, 4.784, 18.555], [-14.934, 4.365, 18.351], [-8.68, -1.832, 18.557], [-13.77, -6.377, 20.868], [-12.927, -3.637, 20.868], [-15.877, -4.322, 20.868], [-9.135, -0.211, 20.868], [-12.084, -0.896, 20.868], [-15.034, -1.582, 20.868], [-12.506, 6.64, 20.868], [-11.242, 1.844, 20.868], [-14.192, 1.159, 20.868], [-17.141, 0.474, 20.868], [-13.349, 3.899, 20.868], [-10.82, -5.692, 20.868], [-9.978, -2.952, 20.868], [-12.506, -5.235, 23.181], [-11.663, -2.495, 23.181], [-14.613, -3.18, 23.181], [-13.349, -7.976, 23.181], [-10.82, 0.245, 23.181], [-13.77, -0.44, 23.181], [-16.72, -1.125, 23.181], [-9.978, 2.986, 23.181], [-12.927, 2.301, 23.181], [-15.877, 1.616, 23.181], [-12.084, 5.041, 23.181], [-15.034, 4.356, 23.181], [-8.713, -1.81, 23.181]]}, "structure_relaxed_by_DFT": {"cell_angstrom": [[-5.478, 8.906, 0.0], [-5.478, -8.906, 0.0], [0.0, 0.0, 28.681]], "elements": ["O", "O", "O", "O", "O", "O", "O", "O", "Os", "Os", "Os", "Os", "Os", "Os", "Os", "Os", "O", "O", "O", "O", "O", "O", "O", "O", "O", "O", "O", "O", "O", "O", "O", "O", "Os", "Os", "Os", "Os", "Os", "Os", "Os", "Os", "O", "O", "O", "O", "O", "O", "O", "O", "O", "O", "O", "O", "O", "O", "O", "O", "Os", "Os", "Os", "Os", "Os", "Os", "Os", "Os", "O", "O", "O", "O", "O", "O", "O", "O", "O", "O", "O", "O", "O", "O", "O", "O", "Os", "Os", "Os", "Os", "Os", "Os", "Os", "Os", "O", "O", "O", "O", "O", "O", "O", "O", "Ti", "Ti", "Ti", "Ti", "Ti", "Ti", "Ti", "Ti", "Ti", "Ti", "Ti", "Ti", "Ti", "Ti", "Ti", "Ti", "Ti", "Ti", "Ti", "Ti", "Ti", "Ti", "Ti", "Ti", "Ti", "Ti", "Ti", "Ti", "Ti", "Ti", "Ti", "Ti", "Ti", "Ti", "Ti", "Ti", "Ti", "Ti", "Ti", "Ti", "Ti", "Ti", "Ti", "Ti", "Ti", "Ti", "Ti", "Ti", "Ti", "Ti", "Ti", "Ti"], "positions_angstrom": [[-4.858, 7.581, 5.5], [-4.858, 3.128, 5.5], [-4.858, -5.778, 5.5], [-4.858, -1.325, 5.5], [-7.597, -0.902, 5.5], [-7.597, -5.355, 5.5], [-7.597, 3.552, 5.5], [-2.119, -0.902, 5.5], [-3.634, 4.35, 6.219], [-3.634, -0.103, 6.219], [-9.112, -0.103, 6.219], [-3.634, -4.556, 6.219], [-6.373, -2.124, 6.219], [-6.373, -6.577, 6.219], [-6.373, 2.33, 6.219], [-6.373, 6.783, 6.219], [-8.036, -3.11, 7.008], [-2.558, 1.344, 7.008], [-8.036, 1.344, 7.008], [-2.558, -3.11, 7.008], [-5.298, 5.336, 7.008], [-5.298, 0.883, 7.008], [-5.298, -8.023, 7.008], [-5.298, -3.57, 7.008], [-6.698, -1.38, 8.004], [-6.698, -5.833, 8.004], [-6.698, 3.073, 8.004], [-1.22, -1.38, 8.004], [-9.437, -0.847, 8.004], [-3.959, 3.607, 8.004], [-3.959, -5.3, 8.004], [-3.959, -0.847, 8.004], [-5.571, -4.443, 8.779], [-0.093, 0.011, 8.779], [-5.571, 0.011, 8.779], [-5.571, 4.464, 8.779], [-8.31, -2.237, 8.779], [-2.832, 2.216, 8.779], [-8.31, 2.216, 8.779], [-2.832, -2.237, 8.779], [-4.458, 5.826, 9.588], [-4.458, 1.373, 9.588], [-9.936, 1.373, 9.588], [-4.458, -3.08, 9.588], [-7.197, -3.599, 9.588], [-1.719, 0.854, 9.588], [-7.197, 0.854, 9.588], [-7.197, 5.307, 9.588], [-8.552, -1.369, 10.567], [-3.054, 3.106, 10.582], [-8.545, 3.073, 10.56], [-3.035, -1.333, 10.587], [-5.793, -0.867, 10.572], [-5.793, -5.303, 10.583], [-5.809, 3.57, 10.565], [-5.796, 8.059, 10.583], [-7.398, -4.421, 11.397], [-1.904, 0.057, 11.404], [-7.431, -0.009, 11.373], [-7.437, 4.424, 11.371], [-4.691, 6.644, 11.356], [-4.678, 2.21, 11.377], [-4.67, -6.677, 11.387], [-4.637, -2.198, 11.41], [-6.258, -3.077, 12.171], [-6.275, -7.508, 12.18], [-6.266, 1.308, 12.113], [-6.309, 5.778, 12.063], [-3.537, 5.334, 12.108], [-3.513, 0.934, 12.155], [-9.028, 0.88, 12.128], [-3.535, -3.568, 12.109], [-4.905, 7.368, 13.171], [-4.984, 3.106, 13.153], [-4.839, -5.778, 13.153], [-4.793, -1.241, 13.209], [-7.675, -0.868, 13.154], [-2.135, 3.685, 13.217], [-7.695, 3.507, 13.155], [-2.042, -0.749, 13.248], [-3.829, 4.394, 14.069], [-3.59, 0.084, 14.196], [-9.289, -0.247, 14.044], [-3.704, -4.558, 14.156], [-6.392, -1.996, 14.094], [-6.363, -6.414, 14.157], [-6.53, 2.224, 14.074], [-6.528, 6.624, 14.042], [-7.961, -3.17, 14.937], [-2.363, 1.502, 15.174], [-8.184, 1.204, 14.916], [-2.836, -2.863, 14.7], [-5.636, 5.01, 14.906], [-5.017, 1.312, 15.085], [-5.384, -8.097, 14.953], [-5.202, -3.366, 14.934], [-13.724, -6.073, 15.992], [-12.778, -3.539, 16.2], [-16.066, -4.666, 16.317], [-9.347, 0.171, 16.406], [-12.297, -0.5, 15.491], [-15.138, -1.771, 15.698], [-12.499, 6.496, 16.464], [-11.554, 1.746, 16.611], [-14.648, 0.993, 16.553], [-17.492, 0.209, 15.651], [-13.383, 3.706, 15.88], [-10.86, -5.614, 15.972], [-9.813, -2.568, 15.611], [-12.416, -5.327, 18.467], [-11.42, -2.549, 18.43], [-14.658, -3.347, 18.451], [-13.055, -8.148, 18.484], [-10.9, 0.086, 18.614], [-13.597, -0.777, 18.357], [-16.391, -1.131, 18.393], [-9.767, 2.704, 18.512], [-13.052, 2.2, 18.682], [-15.91, 1.583, 18.69], [-12.019, 4.748, 18.542], [-14.952, 4.332, 18.405], [-8.698, -1.869, 18.486], [-13.795, -6.39, 20.833], [-12.952, -3.65, 20.833], [-15.902, -4.335, 20.833], [-9.159, -0.225, 20.833], [-12.109, -0.91, 20.833], [-15.059, -1.595, 20.833], [-12.53, 6.626, 20.833], [-11.266, 1.831, 20.833], [-14.216, 1.146, 20.833], [-17.166, 0.46, 20.833], [-13.373, 3.886, 20.833], [-10.845, -5.705, 20.833], [-10.002, -2.965, 20.833], [-12.53, -5.249, 23.146], [-11.688, -2.508, 23.146], [-14.637, -3.193, 23.146], [-13.373, -7.989, 23.146], [-10.845, 0.232, 23.146], [-13.794, -0.453, 23.146], [-16.744, -1.138, 23.146], [-10.002, 2.972, 23.146], [-12.952, 2.287, 23.146], [-15.902, 1.602, 23.146], [-12.109, 5.028, 23.146], [-15.059, 4.343, 23.146], [-8.738, -1.823, 23.146]]}, "work_of_adhesion_is_capped": "The calculated work to part is larger than the metal's own work of cohesion, so the work of adhesion is the latter. The work to part is the interface's, and a margin of under about 0.1 J/m² doesn't settle which would break first.", "notes_on_the_results": {"warnings": ["The ceramic's top, from which the height is taken, is at its highest O, and 0.50 Å above the bare face's. Of the atoms in its outer 1 Å, 7 of 8 O have risen by 0.24 to 0.50 Å and 6 of 8 Os have risen by 0.12 to 0.25 Å. The rest have kept their heights within 0.1 Å.", "The ceramic itself would cleave for less than the work of adhesion, at 3.93 J/m².", "By PET-MAD's energies of known phases, these two would react, by 1.71 eV an atom. This is their contact before any new phase has grown."]}, "run_times": ["search of a film's placings with PET-MAD (148 atoms): 139 s on 16 vCPUs (AMD EPYC).", "r²SCAN+rVV10 relaxation of a slab, 6 runs (52 to 148 atoms): 77 to 1,923 s each on 16 vCPUs (AMD EPYC, Intel Xeon)."]}